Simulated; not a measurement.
{"film": "amorphous In–Ga–Zn oxide (In:Ga:Zn = 3:1:1)", "defect": "one added H", "method": "Plane-wave PAW DFT in VASP 6.6.1, with the potentials In_d, Ga_d_GW, Zn, O and H, at 450 eV, in a periodic amorphous cell of about 72 metal atoms, made self-consistent at the one k-point (¼, ¼, ¼). Each run begins with a rough one in PBEsol, which in a charged cell gives a BRMIX warning, as it starts from neutral atoms. Every run is a single point at a structure that r²SCAN relaxed in our DFT code, in a cell that a learned potential had quenched. A defect's structure is a minimum from a search about one site. It needn't be the lowest there, nor its charge the stable one. The cell has one defect for about 100 O, and a uniform background cancels any charge. Its O are matched to the perfect film's by the least movement, which also names any vacant site, and a distance from the defect is from the nearest of that site and its H. The O K edge is the absorption of X-rays by one O's 1s electron, in the dipole approximation, as the mean of three polarisations. The cell is made self-consistent, without spin, with a whole 1s electron or half of one taken from that O and from the cell, in the meta-GGA r²SCAN or LAK. With that density held, the empty levels are found at four special k-points. A line's energy is its level, plus the cost in total energy of the whole hole in the same functional, plus one constant for each method, which puts crystalline ZnO's highest peak at 537.6 eV, the median of seven published spectra, which span 1.1 eV. Lines are Gaussians, 1 eV wide at half height, and there are no vibrations or excitations of a second electron. Everything is for 528 to 548 eV. The edge is where the cross-section first reaches 0.25 Mb, the mean energy is weighted by it, and a peak is a maximum that stands out by 3% of the highest. An initial-state shift is the depth of r²SCAN's 1s level with no hole, less the mean in the perfect cell. For that, the levels of the half of the atoms that lie furthest from the defect are aligned with the perfect cell's. The O is the hydroxyl's, or at a vacancy the one within 4 Å whose level the vacancy changes most, up or down. It's compared with the O at the same site of the perfect film. A film's spectrum would be the mean over all its O. The initial-state shifts aren't corrected for the charged defect's periodic images or background. In, Ga and Zn count as bonded to O within 2.65, 2.35 and 2.5 Å, and to H within 2.45, 2.2 and 2.25, and H to O within 1.3. Sites with no such form, which can be most of them, give no value. Two sites that lead to one form count once, and a quantity is over those that have it in all its methods.", "film's_making": "The film is modelled by 8 cubic, periodic and stoichiometric cells of 168 atoms, with no surface and no hydrogen of their own. A learned potential cooled each from a melt, at 10 K/ps from 1,900 to 700 K, at no pressure. r²SCAN relaxed the cells to zero pressure, though a cube keeps a shear stress of about 1 GPa, and aged them: it put a vacancy (neutral, and +2) or a proton at each O, or a hydride beside each metal atom, relaxed, undid that and relaxed again, and kept any form that was over 0.04 eV lower with no O–O or metal–metal bond. A wider search can still find lower ones. A sputtered or ALD film isn't made so, and its structure may differ.", "known_errors": "At three sites in r²SCAN with a whole hole, a 3×3×3 mesh in place of the four k-points changed the cross-section by 1% on average, and moved the edge and peaks by at most 0.1 eV, though a faint peak can come or go. No larger cell was tried, and no second code has repeated a spectrum.", "lab_check": "Six measured peaks of crystalline β-Ga₂O₃, In₂O₃ and Mg(OH)₂ were compared with our nearest ones. On the scale that we had fixed beforehand, from the highest peaks of ZnO and MgO, r²SCAN's with a whole hole were 1.0 eV off on average, or 30% of the peaks' spacing, which misses our bar of 15%. That matched different peaks of MgO, so after seeing the spectra we set the scale here on ZnO alone. On it the miss is 0.5 eV (15%) with a whole hole in either functional, which is no fresh test. Half a hole does as well on the oxides, but gives no separate first peak in the hydroxide. The heights weren't checked, and we found no measured spectrum of a film like these or of a defect.", "summary_of": "O K edges", "density_g/cm³": 6.27, "cells": 8, "the change from the perfect film in the edge of a hydroxyl's O at charge +1, in eV": {"values": 32, "how_many_of_those_are_of_a_form_that": {"lies over another that a wider search found at its site": 3, "leaves a lasting rearrangement of the film": 5, "relaxes to another structure in HSE06": 1}, "mean": {"r²SCAN, whole hole": 1.9, "r²SCAN, half a hole": 2.07, "LAK, whole hole": 1.98}, "standard_deviation": {"r²SCAN, whole hole": 0.34, "r²SCAN, half a hole": 0.34, "LAK, whole hole": 0.36}, "least": {"r²SCAN, whole hole": 0.93, "r²SCAN, half a hole": 1.08, "LAK, whole hole": 1.02}, "most": {"r²SCAN, whole hole": 2.43, "r²SCAN, half a hole": 2.67, "LAK, whole hole": 2.47}, "mean_by_the_atom's_neighbours,_or_for_a_hydroxyl's_H_by_its_O's": {"In2Zn (5 values)": {"r²SCAN, whole hole": 1.92, "r²SCAN, half a hole": 2.17, "LAK, whole hole": 2.01}, "In3 (13 values)": {"r²SCAN, whole hole": 1.98, "r²SCAN, half a hole": 2.1, "LAK, whole hole": 2.06}}}, "the change from the perfect film in the mean energy of a hydroxyl's O at charge +1, in eV": {"values": 32, "how_many_of_those_are_of_a_form_that": {"lies over another that a wider search found at its site": 3, "leaves a lasting rearrangement of the film": 5, "relaxes to another structure in HSE06": 1}, "mean": {"r²SCAN, whole hole": 0.98, "r²SCAN, half a hole": 1.45, "LAK, whole hole": 1.0}, "standard_deviation": {"r²SCAN, whole hole": 0.21, "r²SCAN, half a hole": 0.22, "LAK, whole hole": 0.22}, "least": {"r²SCAN, whole hole": 0.59, "r²SCAN, half a hole": 1.09, "LAK, whole hole": 0.58}, "most": {"r²SCAN, whole hole": 1.6, "r²SCAN, half a hole": 2.04, "LAK, whole hole": 1.63}, "mean_by_the_atom's_neighbours,_or_for_a_hydroxyl's_H_by_its_O's": {"In2Zn (5 values)": {"r²SCAN, whole hole": 1.02, "r²SCAN, half a hole": 1.51, "LAK, whole hole": 1.04}, "In3 (13 values)": {"r²SCAN, whole hole": 0.96, "r²SCAN, half a hole": 1.44, "LAK, whole hole": 0.98}}}, "the edge of a hydroxyl's O at charge +1, in eV": {"values": 32, "how_many_of_those_are_of_a_form_that": {"lies over another that a wider search found at its site": 3, "leaves a lasting rearrangement of the film": 5, "relaxes to another structure in HSE06": 1}, "mean": {"r²SCAN, whole hole": 533.3, "r²SCAN, half a hole": 533.34, "LAK, whole hole": 533.33}, "standard_deviation": {"r²SCAN, whole hole": 0.38, "r²SCAN, half a hole": 0.44, "LAK, whole hole": 0.4}, "least": {"r²SCAN, whole hole": 532.61, "r²SCAN, half a hole": 532.51, "LAK, whole hole": 532.31}, "most": {"r²SCAN, whole hole": 534.0, "r²SCAN, half a hole": 534.13, "LAK, whole hole": 534.08}, "mean_by_the_atom's_neighbours,_or_for_a_hydroxyl's_H_by_its_O's": {"In2Zn (5 values)": {"r²SCAN, whole hole": 533.26, "r²SCAN, half a hole": 533.32, "LAK, whole hole": 533.3}, "In3 (13 values)": {"r²SCAN, whole hole": 533.25, "r²SCAN, half a hole": 533.24, "LAK, whole hole": 533.28}}}, "the mean energy of a hydroxyl's O at charge +1, in eV": {"values": 32, "how_many_of_those_are_of_a_form_that": {"lies over another that a wider search found at its site": 3, "leaves a lasting rearrangement of the film": 5, "relaxes to another structure in HSE06": 1}, "mean": {"r²SCAN, whole hole": 539.33, "r²SCAN, half a hole": 539.96, "LAK, whole hole": 539.32}, "standard_deviation": {"r²SCAN, whole hole": 0.26, "r²SCAN, half a hole": 0.27, "LAK, whole hole": 0.28}, "least": {"r²SCAN, whole hole": 538.78, "r²SCAN, half a hole": 539.45, "LAK, whole hole": 538.7}, "most": {"r²SCAN, whole hole": 539.94, "r²SCAN, half a hole": 540.58, "LAK, whole hole": 539.98}, "mean_by_the_atom's_neighbours,_or_for_a_hydroxyl's_H_by_its_O's": {"In2Zn (5 values)": {"r²SCAN, whole hole": 539.36, "r²SCAN, half a hole": 539.99, "LAK, whole hole": 539.36}, "In3 (13 values)": {"r²SCAN, whole hole": 539.26, "r²SCAN, half a hole": 539.87, "LAK, whole hole": 539.25}}}}